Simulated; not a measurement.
{"formula": "AcCl3", "space_group": "P6_3/m", "property": "point defect", "of": {"defect": "interstitial Li"}, "method": {"name": "HSE06 supercell at one k-point, with the atoms held where r²SCAN+rVV10 left them after a search in PBEsol, and corrected for its size", "program": "VASP 6.6.1, with our DFT code for the band gap and the permittivities, and pydefect 0.10.1 for the correction", "known_error": "This sort of defect wasn't checked systematically, but donors' levels deeper than 0.1 eV were 0.3 eV from measured ones on average, and anion vacancies' 0.5 eV."}, "notes": ["Charges from +1 to −1 were calculated, in a supercell of 48 atoms whose images lie 11.9 Å apart. There, at one mean-value k-point, away from Γ, VASP relaxed six defect structures with PBEsol, and then, with r²SCAN+rVV10, the best at each charge that the defect held. A relaxation stops, often at its first step in the second functional, once it is predicted to gain under 4 meV more in the first or 8 meV in the second, and that gain is counted. One that runs out of steps may have up to 50 meV left. The size correction (after Kumagai and Oba) uses a static permittivity of 7.0 to 9.3 by axis.", "Only its likeliest places were calculated, so a lower one may have been missed. Only the nearest neighbours are listed, so longer bonds may be left out.", "The remaining notes are on the crystal's structure and ground state.", "The gap of a halide in r²SCAN+rVV10 is typically 25 to 35% too narrow, by our tests."], "caution": "Some of these results are doubtful; see the notes after them.", "structure": {"cell": {"a": 7.615, "c": 4.553}, "sites": [["Ac", "2c", "1/3", "2/3", 0.25], ["Cl", "6h", 0.3861, 0.0867, 0.25]], "relaxed_in": "r²SCAN+rVV10", "starting_structure": "a measured one from the Crystallography Open Database"}, "values": {"host_band_gap_eV": 6.37, "stable_charges": [1, 0], "further_charges_may_be_stable": true, "transition_levels": [{"charges": "+1/0", "above_valence_band_eV": null, "below_conduction_band_eV": null}]}, "ground_state": {"method": "r²SCAN+rVV10", "program": "our DFT code", "energy_above_hull_meV_per_atom": 0, "magnetic_order": "none"}, "notes_on_the_results": {"notes": ["VASP then ran HSE06 on two of the defect's structures and on the perfect cell, with the atoms held. Those are the states that were stable in r²SCAN or might become so, and the hybrid hasn't tested any other charge. The valence-band top is the perfect cell's highest level, moved by r²SCAN's step from its k-point to the true top, and the gap of 6.4 eV is HSE06's by our DFT code. These values leave out spin–orbit coupling, which narrows the ground state's gap by 0.05 eV.", "As the Fermi level rises through the gap, the defect's charge goes from +1 to 0. (+1/0) isn't settled: at a charge of 0, the study in r²SCAN, with self-interaction taken out, traps its electron, and the hybrid binds it less than that study does, and by under 0.6 eV if at all, on a structure from that study. It isn't known whether the defect can turn negative.", "Counting from the valence-band top, the study from r²SCAN+rVV10's energies, in the same gap, has (+1/0) at 5.82 eV. That study's energy at a charge of 0 isn't plain r²SCAN's, whose self-interaction tends to spread a carrier. The trapped electron's energy is taken from its orbital, as calculated in the same structure without that carrier.", "At a charge of +1, it has 6 Cl at 2.74 to 2.79 Å.", "With self-interaction taken out, the study in r²SCAN traps an electron 0.55 eV from the conduction-band bottom, at a charge of 0. Methods can differ by half an eV or more on such a carrier, even on one structure.", "These further numbers aren't settled. A state at a charge of 0 isn't counted, since a carrier is bound less than in r²SCAN with its self-interaction taken out. If it is counted, then by HSE06's own states, at +1 and 0, (+1/0) lies 0.14 eV below the conduction-band bottom.", "No starting structure put a second electron into the first one's distortion, so a state with two may lie lower than any here, which would deepen its level or add one.", "HSE06 often makes so wide a gap too narrow, by a few tenths of an eV or, in the widest, by over 2 eV, so levels may lie further from one edge or both than is given, and one just inside the true gap may be missed.", "The remaining notes are on the crystal's structure and ground state.", "Learned potentials relaxed some other structures of this formula and put them higher, and DFT didn't calculate them, so one may still be lower."]}, "run_times": {"this_property": ["Our DFT code, r²SCAN single point, 2 runs (8 atoms): 4 s (45 k-points) and 9 s (200 k-points) on 4 vCPUs (AMD EPYC).", "Our DFT code, r²SCAN single point with band energies, 3 runs (8 atoms): from 4 s (45 k-points, bands at 11 k-points) to 10 s (112 k-points, bands at 4 k-points) on 4 vCPUs (AMD EPYC), summing to 23 s.", "Our DFT code, HSE06 single point with band energies (8 atoms, 36 k-points, bands at 1 k-point): 40 s on 16 vCPUs (AMD EPYC).", "Our DFT code, r²SCAN DFPT Γ-point phonons, permittivity and Born charges with their ground state (8 atoms, 45 k-points, 96-point k-mesh for the field's response in a reduced basis, 640-point k-mesh for the sum of the electric susceptibility): 2.0 min on 16 vCPUs (AMD EPYC).", "pydefect, finite-size charge corrections, 12 runs: 2 to 3 s each on 4 vCPUs (Intel Xeon), summing to 26 s.", "Its runs, timed or not, include those on the perfect crystal, and the semilocal search for the defect's structures."]}}